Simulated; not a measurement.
{"formula": "Ba3LaSn2O9", "space_group": "P-3m1", "property": "Mössbauer parameters", "of": {"nucleus": "119Sn"}, "method": {"name": "r²SCAN", "program": "dft", "known_error": "In our tests its isomer shifts missed 27 measured ones by 0.12 mm/s on average, and its splittings were typically a quarter off, and too large for tin(II)."}, "notes": ["The parameters are for atoms at rest. Velocities are for the γ ray of 23.87 keV. The splitting has the sign of eQVzz, for the excited level's tabulated quadrupole moment Q of −132 mb (Stone, IAEA, INDC(NDS)-0833, 2021).", "The hyperfine field rests on the calculated magnetic order, leaves out its orbital and dipolar parts, and isn't given as a value. At Sb in Pd₂MnSb it was 15% too large (Phys. Rev. C 13, OSTI 7362589).", "The isomer shift is against CaSnO₃ or SnO₂, from the density at the nucleus by a straight line that is fitted to the measured shifts of 27 sites. How well it ranks similar crystals hasn't been tested.", "Spin–orbit coupling is left out, which can move the gradients at and beside Sn. In our tests it moved some heavy elements' by next to nothing, and Bi's in Bi₂Se₃ by over half.", "The gradients are those of the magnetic state, whose order, uneven filling of the orbitals or slight distortion can give a site a gradient or an asymmetry that the structure's symmetry forbids.", "The remaining notes are on the crystal's structure and ground state.", "r²SCAN can give a metal moments that are too large, or that the real one lacks, and can choose the wrong order."], "caution": "The crystal's structure or ground state is in some doubt; see the notes after the results.", "values": {"sites": {"Sn": {"isomer_shift_mm_per_s": 0.15, "quadrupole_splitting_mm_per_s": -0.2, "Vzz_1e21_V_per_m2": 2.47, "asymmetry": 0, "Vzz_axis": "along c", "contact_hyperfine_field_T": null}}}, "structure": {"cell": {"a": 6.044, "c": 7.544}, "sites": [["Ba", "1a", 0, 0, 0], ["Ba", "2d", "1/3", "2/3", 0.3191], ["La", "1b", 0, 0, 0.5], ["Sn", "2d", "1/3", "2/3", 0.8436], ["O", "3e", 0.5, 0, 0], ["O", "6i", 0.1751, 0.8249, 0.6892]], "relaxed_in": "r²SCAN", "starting_structure": "a calculated one from the Alexandria database"}, "ground_state": {"method": "r²SCAN", "program": "dft", "energy_above_hull_meV_per_atom": 93, "magnetic_order": "ferromagnetic", "kind_of_order_is_decided_in_this_method": false}, "notes_on_the_results": {"notes": ["At Sn the calculation gives a contact hyperfine field of −10.8 T, counted as positive along the crystal's net spin moment.", "By Löwdin's projections, Sn's valence shell holds 0.78 s and 1.52 p electrons, of which the p orbital along the axis of Vzz holds 0.50 electrons, and the two across it 0.51 each on average. These counts move charge from anions to cations, so they compare only between sites with like neighbours, and to about 0.03 electron. In our tests an imbalance of under 0.2 electron followed the gradient poorly. In a few test crystals an s electron was worth about +3.6 mm/s of shift, and a p electron −0.4.", "The remaining notes are on the crystal's structure and ground state.", "The magnetic order is undecided, since a rougher run with opposed spins, which are slight within the atomic spheres, ended near or below parallel spins and wasn't followed up.", "The ground state's Fermi level lies about 0.1 eV below a gap of about 3.4 eV, with 1 hole between them for every 15 atoms. The crystal's carriers and moments are those of holes in its anions' p bands. A functional without exact exchange spreads such holes too far, and so can a hybrid on the same symmetric structure. A real crystal would probably trap them, on single anions or in bonds between two, and not be a magnetic metal."]}, "run_times": {"this_property": ["r²SCAN single point with electric field gradients, 2 runs (15 atoms, spin-polarised): 28 s (448 k-points) and 42 s (972 k-points) on 16 vCPUs (AMD EPYC).", "r²SCAN single point (15 atoms, 448 k-points, spin-polarised): 45 s on 16 vCPUs (AMD EPYC).", "Together these used 31 vCPU-minutes."]}}